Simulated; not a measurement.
{"reaction": "InCl2(NEt2) → InCl2 + NEt2", "what": "Loss of NEt2 from dichloro(diethylamido)indium as a radical, in the gas", "ligands": {"NEt2": "diethylamido"}, "about": "Each species is calculated as one uncharged molecule in vacuum, in its lowest form found, whatever its form in a real solid, liquid or vapour. Molecules are chosen to fill series, and some have never been made.", "series": ["Loss of NEt2 from MCl2(NEt2) as a radical, in the gas", "Loss of X from InCl2X as a radical, in the gas", "Loss of NEt2 from In(NEt2)Z2 as a radical, in the gas"], "method": {"program": "The DFT code, in Gaussian basis sets, with all electrons and scalar relativity (X2C).", "structures": "Shapes, conformers and spins were searched with the learned potential OrbMol-v2. The lowest few of each spin were then relaxed in PBE0-D3(BJ), which also gave the harmonic vibrations. That used x2c-TZVPPall on C and H, and the energies' basis on other atoms.", "energies": "Single points on those structures, each with a search for lower electronic states, in x2c-TZVPPall (quadruple zeta from K on) with added diffuse functions, and with no counterpoise correction. Open shells are unrestricted, and so is a singlet where that lowers it. Each species has the spin that is lowest in ωB97M-V, which is the main method. ωB97M(2) is a double hybrid.", "CCSD(T)": "On restricted Hartree–Fock orbitals, in x2c-TZVPPall, plus MP2's change on going to x2c-QZVPPall with added diffuse functions. Hf to Hg instead have cc-pwCVTZ-PP and cc-pwCVQZ-PP, with core potentials. The valence is correlated, with any shells just under it, and the rest is frozen. It isn't extrapolated to a complete basis.", "thermal_terms": "An ideal gas at 1 bar, of rigid rotors with PBE0-D3(BJ)'s unscaled harmonic vibrations. The entropy of modes under about 100 cm⁻¹ is damped by Grimme's formula. Only one conformer counts, so entropies and free energies of floppy molecules are rough. All the methods share these terms, and the spin–orbit shift.", "charges_and_bond_orders": "Intrinsic charges and spin populations come from the DFT code's own form of intrinsic atomic orbitals, and bond orders are Wiberg–Mayer indices in similar orbitals.", "spin_orbit_coupling": "Its shift is that of self-consistent two-component PBE0, in a triple-zeta basis with spin–orbit core potentials on heavy atoms. A light degenerate radical has its first-order lowering instead, and a free F, Cl or Br atom has its hydride's shift plus that lowering (an atom's from the DFT code's built-in PBE atom)."}, "check_against_measurements": "This reaction counts as unchecked, as the check had too few cases like it. On 36 measured main-group bond enthalpies (nearly all to H, halogens or alkyls, and none of them to Ga or In), ωB97M-V is off by a mean of 10 kJ/mol (3.1%), and passes the marks that were set beforehand.", "check_of_the_search": "Of 139 random reactions that were searched again, with 2.5 times the effort and other random starts, 0 of 263 species and 2 of 32 saddles came out over 4 kJ/mol lower. The largest fall in a barrier was 41 kJ/mol (13%). The reaction enthalpies moved by a mean of 0.1 kJ/mol (0.04%). That leaves out 1 whose repeat hadn't ended.", "products_less_reactants": {"enthalpy_at_298_K_kJ_per_mol": {"ωB97M-V": 231.7, "PBE0-D3(BJ)": 214.9, "r²SCAN-D4": 203.6, "ωB97M(2)": 241.1, "CCSD(T)": 240.4}, "agreement": "The 5 values agree on its sign. They span 38 kJ/mol, or 16% of ωB97M-V's.", "its_parts_kJ_per_mol": {"ωB97M-V electronic energy": 243.1, "spin–orbit shift": 0.1, "PBE0-D3(BJ) zero-point energy": -12.0, "heating to 298 K": 0.4}, "PBE0-D3(BJ)_entropy_at_298_K_J_per_mol_K": 179, "ωB97M-V_Gibbs_energy_at_1_bar_kJ_per_mol": {"298 K": 178, "500 K": 140, "700 K": 102}, "D3(BJ)_dispersion's_part_of_PBE0's_value_kJ_per_mol": 17.2}, "the_broken_bond_in_PBE0-D3(BJ)": {"ligand": "NEt2", "distances_Å": {"In–N": 1.996}, "bond_order": 0.95, "relaxed_force_constant_N_per_m": 274, "ligand's_intrinsic_charge_e": -0.24, "ligand's_Bader_charge_e": -0.43, "electronic_energy_to_part_the_unrelaxed_fragments_kJ_per_mol": 237, "their_relaxation_afterwards_kJ_per_mol": {"the rest": -2, "the ligand": -11}}, "ceilings_on_the_rate": {"method": "A rough ceiling, as no path was searched: the equilibrium constant, times the rate at which the two products would rejoin if every collision of hard spheres 5 Å across did so, and at most kT/h. A barrier to rejoining, a change of spin or the need to line up makes the real rate lower, perhaps by powers of ten. It's the forward rate alone, in the high-pressure limit, so a small molecule at a reactor's pressure can be far slower, and a surface far faster. The rates aren't checked against measurements, and an error of 10 kJ/mol changes one 8-fold at 300 °C. The methods share their entropies, whose error can be tenfold too, and isn't in the spread.", "200 °C": {"log10_of_the_rate_per_s": {"ωB97M-V": -6.3, "PBE0-D3(BJ)": -4.4, "r²SCAN-D4": -3.2, "ωB97M(2)": -7.3, "CCSD(T)": -7.2}, "spread_across_methods_in_powers_of_ten": 4.1, "in_ωB97M-V": {"set_by": "the products' parting", "ΔH_kJ_per_mol": 230, "log10_of_the_prefactor_of_exp(−ΔH/RT)_per_s": 19.1}}, "300 °C": {"log10_of_the_rate_per_s": {"ωB97M-V": -1.8, "PBE0-D3(BJ)": -0.3, "r²SCAN-D4": 0.8, "ωB97M(2)": -2.6, "CCSD(T)": -2.6}, "spread_across_methods_in_powers_of_ten": 3.4, "in_ωB97M-V": {"set_by": "the products' parting", "ΔH_kJ_per_mol": 229, "log10_of_the_prefactor_of_exp(−ΔH/RT)_per_s": 19.1}}, "400 °C": {"log10_of_the_rate_per_s": {"ωB97M-V": 1.4, "PBE0-D3(BJ)": 2.7, "r²SCAN-D4": 3.5, "ωB97M(2)": 0.6, "CCSD(T)": 0.7}, "spread_across_methods_in_powers_of_ten": 2.9, "in_ωB97M-V": {"set_by": "the products' parting", "ΔH_kJ_per_mol": 228, "log10_of_the_prefactor_of_exp(−ΔH/RT)_per_s": 19.0}}}, "species": [{"species": "InCl2(NEt2)", "name": "dichloro(diethylamido)indium", "formula": "C4H10Cl2InN", "spin": "singlet", "starts_relaxed": {"by the learned potential": 32, "by DFT, until clearly higher": 3}, "in_PBE0-D3(BJ)": {"bonds_to_the_centre": [{"ligand": "Cl", "count": 1, "distances_Å": {"In–Cl": 2.31}, "bond_order": 0.9, "relaxed_force_constant_N_per_m": 215, "ligand's_intrinsic_charge_e": -0.36}, {"ligand": "Cl", "count": 1, "distances_Å": {"In–Cl": 2.324}, "bond_order": 0.88, "relaxed_force_constant_N_per_m": 205, "ligand's_intrinsic_charge_e": -0.38}, {"ligand": "NEt2", "count": 1, "distances_Å": {"In–N": 1.996}, "bond_order": 0.95, "relaxed_force_constant_N_per_m": 274, "ligand's_intrinsic_charge_e": -0.24}], "angles_degrees": {"Cl–In–Cl": [114], "Cl–In–N": [114, 131]}, "centre's_charge_e": {"intrinsic": 0.99, "Bader": 1.6}, "dipole_moment_D": 3.69, "highest_filled_level_eV": -6.68, "orbital_gap_eV": 4.75, "zero_point_energy_kJ_per_mol": 369.0, "entropy_at_298_K_J_per_mol_K": 469, "strongest_harmonic_infrared_bands_[cm⁻¹,km/mol]": [[373, 71], [1185, 54], [1233, 53], [2981, 68], [3000, 84]], "atoms_Å": "In 0.000 0.000 0.000; Cl 0.802 0.509 2.105; Cl -2.319 -0.074 -0.144; C 0.050 0.550 -3.756; C 0.151 -0.692 -2.885; N 0.941 -0.529 -1.678; C 2.370 -0.453 -1.889; C 3.156 -0.356 -0.603; H -0.443 1.360 -3.212; H -0.537 0.342 -4.653; H 1.031 0.903 -4.076; H -0.856 -1.015 -2.608; H 0.588 -1.515 -3.467; H 2.679 -1.356 -2.435; H 2.633 0.399 -2.532; H 2.937 0.570 -0.064; H 4.227 -0.365 -0.809; H 2.935 -1.195 0.061"}}, {"species": "InCl2", "name": "indium dichloride", "formula": "Cl2In", "spin": "doublet", "⟨S²⟩_in_ωB97M-V": 0.755, "starts_relaxed": {"by the learned potential": 8, "by DFT, until clearly higher": 3}, "in_PBE0-D3(BJ)": {"bonds_to_the_centre": [{"ligand": "Cl", "count": 2, "distances_Å": {"In–Cl": 2.352}, "bond_order": 0.95, "relaxed_force_constant_N_per_m": 178, "ligand's_intrinsic_charge_e": -0.36}], "angles_degrees": {"Cl–In–Cl": [119]}, "centre's_charge_e": {"intrinsic": 0.72, "Bader": 1.12}, "centre's_intrinsic_spin_population": 0.67, "dipole_moment_D": 2.57, "highest_filled_level_eV": -7.11, "orbital_gap_eV": 2.65, "zero_point_energy_kJ_per_mol": 4.5, "entropy_at_298_K_J_per_mol_K": 312, "strongest_harmonic_infrared_bands_[cm⁻¹,km/mol]": [[320, 19], [349, 82]], "atoms_Å": "In 0.000 0.000 0.000; Cl -2.211 -0.617 0.513; Cl 1.285 -1.389 -1.397"}}, {"species": "NEt2", "name": "diethylaminyl radical", "formula": "C4H10N", "smiles": "CC[N]CC", "spin": "doublet", "⟨S²⟩_in_ωB97M-V": 0.754}], "run_times": ["search over shapes, conformers and spins, with the learned potential OrbMol-v2, 3 runs (3 to 18 atoms): 12 to 158 s each on 4 vCPUs (AMD EPYC).", "PBE0-D3(BJ) relaxations and vibrations, in the DFT code (18 atoms): 337 s on 8 vCPUs (AMD EPYC).", "single points in four functionals, with PBE0's charges and bond orders, in the DFT code (18 atoms): 149 s on 8 vCPUs (AMD EPYC).", "PBE0-D3(BJ) relaxations and vibrations, in the DFT code, 2 runs (3 to 15 atoms): 48 to 102 s each on 4 vCPUs (AMD EPYC).", "single points in four functionals, with PBE0's charges and bond orders, in the DFT code, 2 runs (3 to 15 atoms): 43 to 64 s each on 4 vCPUs (AMD EPYC).", "PBE0 single points without and with spin–orbit coupling, in the DFT code (18 atoms): 18 s on 8 vCPUs (AMD EPYC).", "CCSD(T) in a triple-zeta basis, and MP2 in a quadruple-zeta one, in the DFT code (18 atoms): 287 s on 32 vCPUs (AMD EPYC).", "PBE0 single points without and with spin–orbit coupling, in the DFT code, 2 runs (3 to 15 atoms): 23 to 57 s each on 4 vCPUs (AMD EPYC).", "CCSD(T) in a triple-zeta basis, and MP2 in a quadruple-zeta one, in the DFT code (3 atoms): 14 s on 8 vCPUs (AMD EPYC).", "CCSD(T) in a triple-zeta basis, and MP2 in a quadruple-zeta one, in the DFT code (15 atoms): 129 s on 16 vCPUs (AMD EPYC).", "PBE0-D3(BJ) single points of the two unrelaxed fragments, in the DFT code (15 atoms): 11 s on 4 vCPUs (AMD EPYC)."]}